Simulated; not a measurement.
{"formula": "C5H5CuIN3O", "space_group": "C2/c", "property": "band gap", "method": {"name": "HSE06, without phonons or spin–orbit coupling, but for the values that name the coupling", "program": "dft", "known_error": "In our tests on 80 compounds of Cu or Ag, HSE06 missed the measured gap by 0.35 eV on average, and was usually too narrow."}, "notes": ["HSE06's band edges were sought on its k-mesh, at points where the ground state's bands lie at or near their edges, and where its own levels pointed to a narrower gap. So a place that symmetry doesn't fix is usually taken from those bands, and is only rough.", "The change that spin–orbit coupling makes to the gap is from HSE06 made self-consistent with it.", "Coordinates of k are in the reciprocal axes of the conventional cell.", "The remaining notes are on the crystal's structure and ground state.", "r²SCAN binds monovalent Cu in halides too weakly against divalent Cu and the metal, by 0.3 to 0.5 eV for each Cu atom in our tests against measurement. So it makes the real CuCl, CuBr and CuI unstable, and halides with less Cu too stable."], "values": {"band_gap_eV": 1.49, "gap_type": "indirect", "valence_top_at": "zone-boundary point k = (1, 0, 0)", "conduction_bottom_at": "near k = (0, 0.45, 0)", "least_direct_gap_eV": 1.58, "least_direct_gap_at": "Γ", "band_gap_with_spin_orbit_eV": 1.44, "least_direct_gap_with_spin_orbit_eV": 1.53}, "structure": {"cell": {"a": 29.19, "b": 3.965, "c": 14.277, "beta": 110.74}, "sites": [["Cu", "8f", 0.2314, 0.1709, 0.2889], ["C", "8f", 0.0467, 0.259, 0.6211], ["C", "8f", 0.0819, 0.0797, 0.7099], ["C", "8f", 0.101, 0.1863, 0.3598], ["C", "8f", 0.1293, 0.0313, 0.712], ["C", "8f", 0.1483, 0.2429, 0.3616], ["O", "8f", 0.0627, 0.4007, 0.5615], ["N", "8f", -0.0003, 0.2539, 0.6118], ["N", "8f", 0.0673, 0.0287, 0.2836], ["N", "8f", 0.1626, 0.134, 0.2873], ["H", "8f", 0.0117, 0.1336, 0.8376], ["H", "8f", 0.0249, 0.3705, 0.9495], ["H", "8f", 0.0903, 0.2693, 0.4217], ["H", "8f", 0.1403, 0.1238, 0.6518], ["H", "8f", 0.1751, 0.3772, 0.4227], ["I", "8f", 0.2204, 0.1664, 0.0998]], "relaxed_in": "r²SCAN+rVV10", "starting_structure": "a measured one from the Crystallography Open Database"}, "ground_state": {"method": "r²SCAN+rVV10", "program": "dft", "energy_above_hull_meV_per_atom": 188, "band_gap_eV": 0.71, "band_gap_with_spin_orbit_eV": 0.67, "magnetic_order": "none"}, "run_times": {"this_property": ["HSE06 single point with band energies, 2 runs (64 atoms, 10 k-points): 39 s (bands at 5 k-points) and 45 s (bands at 2 k-points) on 32 vCPUs (AMD EPYC).", "HSE06+SOC single point with band energies (64 atoms, 10 k-points, bands at 2 k-points): 4.3 min on 32 vCPUs (AMD EPYC).", "Together these used 3.0 vCPU-hours."]}}